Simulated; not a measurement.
{"formula": "C8H14", "space_group": "P2_1/c", "property": "refractive index and optical absorption", "method": {"name": "r²SCAN+rVV10 by independent particles, moved to HSE06's gap, without excitons, local fields, phonons or spin–orbit coupling", "program": "dft", "known_error": "In our tests on three crystals of molecules or rare-gas atoms the refractive index was 6 to 9% too high, partly because their relaxed cells are denser than the measured ones."}, "notes": ["Local fields, which are strong in a molecule or a molecular ion, would lower the index most along its bonds, and can halve the birefringence.", "The onsets rest on HSE06's gap, which is too narrow in such crystals, and leave out excitons, which lower a real edge and so take back much of that error, or reverse it. In our two tests, that gap lay 0.3 and 0.4 eV above the measured edge of absorption.", "Coordinates of k are in the reciprocal axes of the conventional cell.", "The remaining notes are on the crystal's structure and ground state.", "In a crystal of molecules, the gap in r²SCAN+rVV10 was typically 35 to 45% narrower than by G₀W₀ in our tests."], "values": {"refractive_index_at_long_wavelengths": 1.62, "electronic_permittivity": 2.61, "refractive_index_at_589_nm": 1.64, "refractive_index_at_589_nm_by_polarisation": {"along c": 1.58, "along b": 1.62, "perpendicular to the bc plane": 1.71}, "birefringence_at_long_wavelengths": 0.11, "birefringence_at_589_nm": 0.126, "abbe_number": 42, "onset_of_direct_absorption_at_1_per_μm_eV": 6.02, "onset_above_band_gap_eV": 0.18, "onset_of_direct_absorption_at_10_per_μm_eV": 6.03, "direct_absorption_at_589_nm_per_μm": 0, "efficiency_of_an_ideal_solar_cell_0.5_μm_thick_by_direct_absorption_percent": 0.0}, "structure": {"cell": {"a": 9.213, "b": 4.808, "c": 8.303, "beta": 100.3}, "sites": [["C", "4e", 0.0401, 0.067, 0.4375], ["C", "4e", 0.1947, 0.5533, 0.9418], ["C", "4e", 0.2743, 0.0898, 0.3238], ["C", "4e", 0.3941, 0.2456, 0.3672], ["H", "4e", 0.0256, 0.5419, 0.1855], ["H", "4e", 0.0491, 0.2082, 0.9601], ["H", "4e", 0.1849, 0.7761, 0.913], ["H", "4e", 0.2269, 0.0665, 0.1944], ["H", "4e", 0.2587, 0.536, 0.066], ["H", "4e", 0.4441, 0.2299, 0.9951], ["H", "4e", 0.4478, 0.1489, 0.7783]], "relaxed_in": "r²SCAN+rVV10", "starting_structure": "a measured one from the Crystallography Open Database"}, "ground_state": {"method": "r²SCAN+rVV10", "program": "dft", "energy_above_hull_meV_per_atom": 130, "magnetic_order": "none"}, "notes_on_the_results": {"notes": ["Every transition is moved up by 0.98 eV, which makes the least direct gap 6.02 eV, as in HSE06. The band gap in HSE06 is 5.84 eV, and without phonons nothing is absorbed between the two.", "The transition across r²SCAN+rVV10's least direct gap, at a point near k = (0.5, 0.1, 0), is allowed: its Kane energy 2|p|²/m is 1.38 eV, as a mean over polarisations.", "Some polarisation reaches 1 per μm at 6.02 eV, and at 6.33 eV all of them do, a spread of 0.31 eV. The first polarisation lies along a and the last along c, 83° apart.", "Up to 13 eV, the mean ε₂, smoothed by 0.1 eV, has peaks of 2.8 at 6.5 eV, 1.9 at 9.6 eV, 2.2 at 10.8 eV and 2.6 at 12.4 eV.", "The remaining notes are on the crystal's structure and ground state.", "Its volume ends 9% smaller than in the measured structure from which it began. The calculation leaves out thermal and zero-point expansion."]}, "run_times": {"this_property": ["HSE06 single point with band energies (44 atoms, 18 k-points, bands at 12 k-points): 20 s on 16 vCPUs (AMD EPYC).", "r²SCAN+rVV10 single point with independent-particle optics (44 atoms, 48 k-points, 142 bands, k·p interpolation between the k-points): 16 s on 16 vCPUs (AMD EPYC).", "r²SCAN+rVV10 single point with independent-particle optics (44 atoms, 48 k-points, 1 k-point for the optics, 67 empty bands): 12 s on 16 vCPUs (AMD EPYC).", "Together these used 13 vCPU-minutes."]}}